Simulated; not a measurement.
{"formula": "C10H15Br2N3Zn", "space_group": "P-1", "property": "band gap", "method": {"name": "HSE06, without phonons or spin–orbit coupling, but for the values that name the coupling", "program": "dft", "known_error": ""}, "notes": ["HSE06's band edges were sought on its k-mesh, at points where the ground state's bands lie at or near their edges, and where its own levels pointed to a narrower gap. So a place that symmetry doesn't fix is usually taken from those bands, and is only rough.", "Coordinates of k are in the reciprocal axes of the conventional cell."], "structure": {"cell": {"a": 8.347, "b": 8.317, "c": 11.05, "alpha": 112.17, "beta": 95.7, "gamma": 107.7}, "sites": [["N", "2i", 0.1229, 0.1625, 0.3718], ["N", "2i", 0.2025, 0.0046, 0.7868], ["N", "2i", 0.2172, 0.313, 0.9843], ["H", "2i", 0.0689, 0.303, 0.2604], ["H", "2i", 0.0782, 0.4177, 0.4342], ["H", "2i", 0.0901, 0.1447, 0.454], ["H", "2i", 0.0998, 0.495, 0.077], ["H", "2i", 0.1904, 0.8316, 0.5897], ["H", "2i", 0.23, 0.7421, 0.7085], ["H", "2i", 0.3519, 0.3957, 0.4882], ["H", "2i", 0.3497, 0.2696, 0.3178], ["H", "2i", 0.3479, 0.6973, 0.275], ["H", "2i", 0.3557, 0.1139, 0.529], ["H", "2i", 0.374, 0.0079, 0.3616], ["H", "2i", 0.385, 0.6693, 0.9027], ["H", "2i", 0.3843, 0.3844, 0.7149], ["H", "2i", 0.4444, 0.0364, 0.8843], ["H", "2i", 0.4588, 0.782, 0.5193], ["Zn", "2i", 0.01, 0.1154, 0.8012], ["C", "2i", 0.0357, 0.2807, 0.3476], ["C", "2i", 0.1594, 0.8196, 0.6809], ["C", "2i", 0.2164, 0.4639, 0.0844], ["C", "2i", 0.3125, 0.2545, 0.4062], ["C", "2i", 0.3403, 0.0895, 0.8807], ["C", "2i", 0.357, 0.2658, 0.991], ["C", "2i", 0.3564, 0.5766, 0.196], ["C", "2i", 0.401, 0.1417, 0.4467], ["C", "2i", 0.5021, 0.5301, 0.2018], ["C", "2i", 0.5031, 0.3712, 0.0974], ["Br", "2i", 0.0248, 0.3121, 0.683], ["Br", "2i", 0.2104, 0.8929, 0.0731]], "relaxed_in": "r²SCAN+rVV10", "starting_structure": "a measured one from the Crystallography Open Database"}, "values": {"band_gap_eV": 3.58, "gap_type": "indirect", "valence_top_at": "zone-boundary point k = (0, 0, 0.5)", "conduction_bottom_at": "zone-boundary point k = (0, 0.5, 0)", "least_direct_gap_eV": 3.62, "least_direct_gap_at": "near k = (−0.06, 0.42, 0.13)", "band_gap_with_spin_orbit_eV": 3.56}, "ground_state": {"method": "r²SCAN+rVV10", "program": "dft", "energy_above_hull_meV_per_atom": 160, "band_gap_eV": 2.53, "magnetic_order": "none"}, "notes_on_the_results": {"notes": ["The gap with spin–orbit coupling is HSE06's, less the 0.02 eV that the coupling takes from the gap in r²SCAN on this structure.", "The remaining notes are on the crystal's structure and ground state.", "Its volume ends 7% smaller than in the measured structure from which it began. The calculation leaves out thermal and zero-point expansion."]}, "run_times": {"this_property": ["HSE06 single point with band energies (62 atoms, 18 k-points, bands at 8 k-points): 80 s on 32 vCPUs (Intel Xeon).", "r²SCAN single point, 2 runs (62 atoms): 16 s (18 k-points) and 36 s (75 k-points) on 16 vCPUs (Intel Xeon).", "r²SCAN single point with band energies, 3 runs (62 atoms, 18 k-points): from 41 s (bands at 78 k-points) to 44 s (bands at 45 k-points) on 16 vCPUs (Intel Xeon), summing to 2.1 min.", "r²SCAN+SOC single point with band energies (62 atoms, 18 k-points, with a search for the band edges over many further k-points): 15 s on 16 vCPUs (AMD EPYC).", "Together these used 95 vCPU-minutes.", "Of these, the runs added for a study of the band edges with spin–orbit coupling (methods run: r²SCAN, r²SCAN+SOC) used 52 vCPU-minutes.", "A calculation may also rest on runs that weren't added for it."]}}